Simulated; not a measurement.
{"formula": "Cu3InTiTe4", "space_group": "P2_1/m", "property": "spin–orbit splittings at the band edges", "method": {"name": "r²SCAN with spin–orbit coupling", "program": "dft", "known_error": "In our tests on 11 semiconductors with no atom heavier than tellurium, r²SCAN's split-off energies were typically 5% under the measured ones (in Carrier and Wei, arXiv:cond-mat/0403409), while its gaps are usually too narrow, and its spin splittings have had only one test against measurement (Sakano et al., arXiv:1205.3005)."}, "notes": ["The bands, and so the gap, were made self-consistent with spin–orbit coupling, with no atom moved.", "The crystal has an inversion, which with time reversal keeps every level twofold, so no band's spins are split.", "Coordinates of k are in the reciprocal axes of the conventional cell.", "The remaining notes are on the crystal's structure and ground state.", "r²SCAN+rVV10 puts Cu's and Ag's filled d levels too high, so such a compound's gap is typically 0.6 to 1.1 eV too narrow, and can close."], "structure": {"cell": {"a": 5.996, "b": 8.028, "c": 10.126, "beta": 105.12}, "sites": [["Cu", "2e", 0.1653, 0.25, 0.3146], ["Cu", "4f", 0.2123, 0.009, 0.4991], ["In", "2e", 0.7214, 0.25, 0.9084], ["Ti", "2e", 0.6513, 0.25, 0.2905], ["Te", "2e", 0.2944, 0.25, 0.0847], ["Te", "2e", 0.5326, 0.25, 0.5273], ["Te", "4f", 0.1049, 0.0146, 0.7305]], "relaxed_in": "r²SCAN+rVV10", "starting_structure": "a calculated one from the Open Quantum Materials Database"}, "values": {"r²SCAN_gap_without_the_coupling_eV": 0.54, "r²SCAN_gap_with_the_coupling_eV": 0.53, "valence_top_at": "near k = (0.42, 0, 0.25)", "conduction_bottom_at": "near k = (0, 0, 0.33)", "valence_spin_splitting_meV": 0, "valence_spin_splitting_coefficient_α_eV_Å": 0, "conduction_spin_splitting_meV": 0, "conduction_spin_splitting_coefficient_α_eV_Å": 0}, "ground_state": {"method": "r²SCAN+rVV10", "program": "dft", "energy_above_hull_meV_per_atom": 125, "magnetic_order": "none"}, "notes_on_the_results": {"notes": ["Without the coupling, neither edge is a threefold level that lies clear of the other bands, so no split-off energy is given."]}, "run_times": {"this_property": ["r²SCAN single point (18 atoms, 24 k-points): 23 s on 4 vCPUs (Intel Xeon).", "r²SCAN single point (18 atoms, 90 k-points): 14 s on 16 vCPUs (AMD EPYC).", "r²SCAN single point with band energies, 4 runs (18 atoms, 54 k-points): from 9 s (bands at 10 k-points) to 33 s (bands at 102 k-points) on 16 vCPUs, summing to 71 s.", "r²SCAN+SOC single point with band energies (18 atoms, 36 k-points, with a search for the band edges over many further k-points): 66 s on 16 vCPUs (Intel Xeon).", "Together these used 42 vCPU-minutes."]}}